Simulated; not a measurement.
{"formula": "Na2Te2O5", "space_group": "C2/c", "property": "large polarons", "method": {"name": "r²SCAN, by Fröhlich's model and Feynman's solution of it, from the band masses, the Born charges and the vibrations at Γ", "program": "dft", "known_error": "In our tests on six simple semiconductors and halides, the electrons' coupling lay within 20% of the value that follows from measurements in five (listed by Devreese, arXiv:cond-mat/0004497) and was half of it in CuCl (whose measured phonon we took from memory), and holes, edges of d or f bands and compounds of Pb, Bi or Po weren't tested."}, "notes": ["Spin–orbit coupling is left out. Where an edge is made of the levels of Te, other than s levels, it can change that carrier's mass severalfold, and the other values change with the mass.", "Masses are in electron masses, at the polar phonons' energy from each band edge, and α is the Fröhlich coupling. The model leaves out short-range forces, which can trap a carrier whatever its α.", "Here k is in the reciprocal vectors of the cell that is given.", "The remaining notes are on the crystal's structure and ground state.", "The gap in r²SCAN is typically 20 to 30% too narrow, by our tests."], "caution": "Some of these results are doubtful; see the notes after them.", "values": {"electron_frohlich_coupling": 4.77, "electron_polaron_binding_meV": 230, "electron_polaron_mass_m_e": null, "hole_frohlich_coupling": 4.93, "hole_polaron_binding_meV": 250, "hole_polaron_mass_m_e": null, "mean_longitudinal_polar_phonon_meV": 45}, "structure": {"cell": {"a": 23.513, "b": 4.894, "c": 9.741, "beta": 102.63}, "sites": [["Na", "8f", 0.0511, 0.0174, 0.4111], ["Na", "8f", 0.1709, 0.0068, 0.706], ["Te", "8f", 0.06, 0.4954, 0.1779], ["Te", "8f", 0.1896, 0.4114, 0.4537], ["O", "8f", 0.046, 0.47, 0.861], ["O", "8f", 0.0523, 0.1194, 0.1549], ["O", "8f", 0.1459, 0.4958, 0.248], ["O", "8f", 0.1475, 0.0989, 0.4621], ["O", "8f", 0.2469, 0.252, 0.3654]], "relaxed_in": "r²SCAN", "starting_structure": "a measured one from the Crystallography Open Database"}, "ground_state": {"method": "r²SCAN", "program": "dft", "energy_above_hull_meV_per_atom": 0, "magnetic_order": "none"}, "notes_on_the_results": {"notes": ["ε∞ is 3.59 and ε₀ is 17.9, and 1/ε∞ − 1/ε₀, as a mean over directions, is 0.204. The longitudinal polar modes that screen most lie between 18 and 91 meV. One mean stands for them only roughly.", "Electrons, at a point near k = (1, 0.4, 0): the conductivity mass is 1.4, and α uses ⟨√m⟩² = 1.6. Summed over the polar modes, α is 4.77, and with a mean phonon of 45 meV the length √(ħ/2mω) is 7.2 Å. The polaron is bound by 230 meV, and its mass is 7.6. With the band's anisotropy, the coupling is taken to add to the polaron's mass as α = 5.57 would in a round band. By direction and band, the masses run from about 0.73 to 3.8 or more, so one mass stands for them only roughly. The polaron's mass counts as no value, since at so strong a coupling it rises steeply with any error in α, and the carrier may trap itself. At 0.51 Å⁻¹ from this edge the band is still within 0.05 eV of it, where even the heaviest fitted mass would put it 0.27 eV away. So the band is flatter along that way than the model takes it to be, or has another valley there, and these carriers' values are rough. Another valley at Γ, 0.11 eV further from the gap, is left out.", "Holes, at the zone-boundary point k = (0.5, 0.5, 0): the conductivity mass is 1.2, and α uses ⟨√m⟩² = 1.8. Summed over the polar modes, α is 4.93, and with a mean phonon of 47 meV the length √(ħ/2mω) is 6.7 Å. The polaron is bound by 250 meV, and its mass is 11. With the band's anisotropy, the coupling is taken to add to the polaron's mass as α = 6.42 would in a round band. By direction and band, the masses run from about 0.86 to 24 or more, so one mass stands for them only roughly. The polaron's mass counts as no value, since at so strong a coupling it rises steeply with any error in α, and the carrier may trap itself."]}, "run_times": {"this_property": ["r²SCAN DFPT Γ-point phonons, permittivity and Born charges with their ground state (36 atoms, 25 k-points, further k-points of its own for the field's response): 8 s on one H100 GPU.", "r²SCAN single point with band energies, 5 runs (36 atoms, 25 k-points): from 14 s (bands at 10 k-points) to 87 s (bands at 196 k-points) on 16 vCPUs (Intel Xeon), summing to 3.8 min.", "Together these used 61 vCPU-minutes and 8 s of an H100."]}}